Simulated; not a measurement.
{"formula": "Hf8Co3Cu", "space_group": "C222", "property": "electric field gradients and quadrupole couplings", "method": {"name": "r²SCAN", "program": "dft", "known_error": "In our tests on 74 crystals, none a known magnet or with a U, 83 quadrupole couplings lay typically 10% from the measured ones, but small ones can be far off, and in four salts with nearly degenerate d orbitals Fe's Mössbauer splittings were mostly 1.6 to 3 times too large."}, "notes": ["The gradients are for atoms at rest. Vzz is the tensor's principal value of largest size. A coupling is the size of eQVzz/h, for the isotope's tabulated quadrupole moment Q (Stone, IAEA, INDC(NDS)-0833, 2021). A site's number counts its element's sites in the structure's order.", "Spin–orbit coupling is left out, which can move the gradients at and beside Hf. In our tests it moved some heavy elements' by next to nothing, and Bi's in Bi₂Se₃ by over half.", "The gradients are those of the magnetic state, whose order, uneven filling of the orbitals or slight distortion can give a site a gradient or an asymmetry that the structure's symmetry forbids. Where it makes a site's atoms differ, the largest is given. An NQR line leaves out the hyperfine field of that order, which would split it.", "The remaining notes are on the crystal's structure and ground state.", "r²SCAN puts the magnetic metals Cr, Fe and Co too low in energy beside many of their compounds, so one that has been made can seem unstable, most of all where that element is among its competing phases.", "r²SCAN can give a metal moments that are too large, or that the real one lacks, and can choose the wrong order."], "caution": "Some of these results are doubtful; see the notes after them.", "structure": {"cell": {"a": 5.481, "b": 8.921, "c": 8.88}, "sites": [["Hf", "4k", 0.25, 0.25, 0.5785], ["Hf", "4k", 0.25, 0.25, 0.9235], ["Hf", "8l", 0.2482, 0.4224, 0.2431], ["Co", "2a", 0, 0, 0], ["Co", "2b", 0, 0.5, 0], ["Co", "2c", 0.5, 0, 0.5], ["Cu", "2d", 0, 0, 0.5]], "relaxed_in": "r²SCAN", "starting_structure": "a calculated one, made by putting other elements into a structure from the Materials Project or the Crystallography Open Database and relaxing it with the learned potential PET-OMat"}, "values": {"sites": {"Hf1": {"Vzz_1e21_V_per_m2": 15.2, "asymmetry": 0.67, "isotope": "177Hf", "quadrupole_coupling_size_MHz": 1241, "highest_NQR_line_MHz": 253}, "Hf2": {"Vzz_1e21_V_per_m2": 21.0, "asymmetry": 0.85, "isotope": "177Hf", "quadrupole_coupling_size_MHz": 1708, "highest_NQR_line_MHz": 338}, "Hf3": {"Vzz_1e21_V_per_m2": 16.7, "asymmetry": 0.91, "isotope": "177Hf", "quadrupole_coupling_size_MHz": 1365, "highest_NQR_line_MHz": 266}, "Co1": {"Vzz_1e21_V_per_m2": -1.85, "asymmetry": 0.46, "isotope": "59Co", "quadrupole_coupling_size_MHz": 18.8, "highest_NQR_line_MHz": 3.94}, "Co2": {"Vzz_1e21_V_per_m2": -2.1, "asymmetry": 0.58, "isotope": "59Co", "quadrupole_coupling_size_MHz": 21.3, "highest_NQR_line_MHz": 4.41}, "Co3": {"Vzz_1e21_V_per_m2": 1.0, "asymmetry": 0.6, "isotope": "59Co", "quadrupole_coupling_size_MHz": 10.2, "highest_NQR_line_MHz": 2.09}, "Cu": {"Vzz_1e21_V_per_m2": -0.69, "asymmetry": 0.76, "Vzz_axis": "along c", "isotope": "63Cu", "quadrupole_coupling_size_MHz": 3.69, "highest_NQR_line_MHz": 2.01}}}, "ground_state": {"method": "r²SCAN", "program": "dft", "energy_above_hull_meV_per_atom": 74, "magnetic_order": "ferrimagnetic"}, "notes_on_the_results": {"notes": ["By Löwdin's projections, Cu's d orbitals hold 9.59 electrons, and dxy + dx²−y² − (dxz + dyz)/2 − dz² is −0.01, with z along the axis of Vzz. These counts move charge from anions to cations, so they compare only between sites with like neighbours, and to about 0.03 electron. A positive imbalance makes Vzz more positive, but uneven p orbitals, which aren't counted, often outweigh it.", "At Hf1, Hf2, Hf3, Co1, Co2 and Co3, a coarser mesh of k-points may change the gradient by up to a quarter, or by 0.04 × 10²¹ V/m² where it is small.", "Where the asymmetry is near 1, Vzz's sign and axis say little."]}, "run_times": {"this_property": ["r²SCAN single point with electric field gradients, 2 runs (12 atoms, spin-polarised): 3.6 min (384 k-points) and 10 min (864 k-points) on 16 vCPUs (Intel Xeon).", "r²SCAN single point (12 atoms, 384 k-points, spin-polarised): 5.8 min on 16 vCPUs (Intel Xeon).", "Together these used 5.3 vCPU-hours."]}}